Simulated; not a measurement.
{"formula": "Rb4Pu3O10", "space_group": "P2_1/c", "property": "electric field gradients and quadrupole couplings", "method": {"name": "r²SCAN+U (U = 1 eV on Pu)", "program": "dft", "known_error": "In our tests on 74 crystals, none a known magnet or with a U, 83 quadrupole couplings lay typically 10% from the measured ones, but small ones can be far off, and in four salts with nearly degenerate d orbitals Fe's Mössbauer splittings were mostly 1.6 to 3 times too large."}, "notes": ["The gradients are for atoms at rest. Vzz is the tensor's principal value of largest size. A coupling is the size of eQVzz/h, for the isotope's tabulated quadrupole moment Q (Stone, IAEA, INDC(NDS)-0833, 2021). A site's number counts its element's sites in the structure's order.", "Spin–orbit coupling is left out, which can move the gradients at and beside Pu. In our tests it moved some heavy elements' by next to nothing, and Bi's in Bi₂Se₃ by over half.", "The gradients are those of the magnetic state, whose order, uneven filling of the orbitals or slight distortion can give a site a gradient or an asymmetry that the structure's symmetry forbids. Where it makes a site's atoms differ, the largest is given. An NQR line leaves out the hyperfine field of that order, which would split it.", "The remaining notes are on the crystal's structure and ground state.", "The crystal's structure is within 0.1 Å of space group Cmce.", "The ground state's band edges weren't searched for again with spin–orbit coupling, so its gap with that may be too wide. The ground state's two gaps alone don't show whether spin–orbit coupling has inverted the bands.", "With spin–orbit coupling a gap in r²SCAN+U is usually too narrow, unless the bands are inverted, so it needn't be nearer the real one than the gap without.", "r²SCAN+U can choose the wrong magnetic order, or give one to a crystal that really has none."], "caution": "Some of these results are doubtful; see the notes after them.", "values": {"sites": {"Rb1": {"Vzz_1e21_V_per_m2": -1.64, "asymmetry": 0.12, "Vzz_axis": "at 42° to its shortest bond (to O)", "isotope": "87Rb", "quadrupole_coupling_size_MHz": 5.3, "highest_NQR_line_MHz": 2.65}, "Rb2": {"Vzz_1e21_V_per_m2": -1.3, "asymmetry": 0.07, "Vzz_axis": "towards a neighbouring O", "isotope": "87Rb", "quadrupole_coupling_size_MHz": 4.2, "highest_NQR_line_MHz": 2.1}, "Pu1": {"Vzz_1e21_V_per_m2": null}, "Pu2": {"Vzz_1e21_V_per_m2": null}, "O1": {"Vzz_1e21_V_per_m2": -2.3, "asymmetry": 0.43, "isotope": "17O", "quadrupole_coupling_size_MHz": 1.43, "highest_NQR_line_MHz": 0.414}, "O2": {"Vzz_1e21_V_per_m2": 5.28, "asymmetry": 0.44, "isotope": "17O", "quadrupole_coupling_size_MHz": 3.27, "highest_NQR_line_MHz": 0.946}, "O3": {"Vzz_1e21_V_per_m2": 4.93, "asymmetry": 0.94, "isotope": "17O", "quadrupole_coupling_size_MHz": 3.05, "highest_NQR_line_MHz": 0.814}, "O4": {"Vzz_1e21_V_per_m2": 5.13, "asymmetry": 0.96, "isotope": "17O", "quadrupole_coupling_size_MHz": 3.17, "highest_NQR_line_MHz": 0.844}, "O5": {"Vzz_1e21_V_per_m2": 5.01, "asymmetry": 0.53, "isotope": "17O", "quadrupole_coupling_size_MHz": 3.1, "highest_NQR_line_MHz": 0.886}}}, "structure": {"cell": {"a": 15.866, "b": 6.145, "c": 6.146, "beta": 101.1}, "sites": [["Rb", "4e", 0.1377, 0.0009, 0.5685], ["Rb", "4e", 0.4118, 0.5005, 0.2056], ["Pu", "2a", 0, 0, 0], ["Pu", "4e", 0.2783, 0.5, 0.6386], ["O", "4e", 0.0009, 0.2481, 0.2469], ["O", "4e", 0.1542, 0.003, 0.0746], ["O", "4e", 0.2794, 0.2367, 0.9], ["O", "4e", 0.2795, 0.7368, 0.8793], ["O", "4e", 0.4004, 0.5031, 0.7021]], "relaxed_in": "r²SCAN+U (U = 1 eV on Pu)", "starting_structure": "a calculated one from the Alexandria database"}, "ground_state": {"method": "r²SCAN+U", "program": "dft", "energy_above_hull_meV_per_atom": 52, "magnetic_order": "ferromagnetic", "kind_of_order_is_decided_in_this_method": false}, "notes_on_the_results": {"notes": ["In 10²¹ V/m², Vzz comes out as +54.3 (asymmetry 0.20) at Pu1 and +38.0 (asymmetry 0.78) at Pu2. That isn't given as a value, since the f shell may be partly filled, and this calculation can't be relied on for which of its orbitals are filled.", "Where the asymmetry is near 1, Vzz's sign and axis say little.", "The remaining notes are on the crystal's structure and ground state.", "The crystal's relaxation began in space group I4/mmm with 17 atoms in the primitive cell, and didn't keep that symmetry.", "The ground state's moments on plutonium are the spins alone, without the orbital moments that spin–orbit coupling brings. The real moments on plutonium, and their order, may be quite different, or they may vanish.", "The magnetic order is undecided, since an order that lay near or below parallel spins in rougher runs has no final run on this structure.", "The electrons with a U may settle in several states, and this is the lowest that a search found in this cell. An order of f orbitals can distort a crystal far more here than it really does."]}, "run_times": {"this_property": ["r²SCAN+U single point with electric field gradients (34 atoms, 72 k-points, spin-polarised): 3.7 min on 16 vCPUs (Intel Xeon)."]}}